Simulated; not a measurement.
{"what": "Decomposition of CH3CHCO in the gas", "formula": "C3H4O", "about": "The first step by which one uncharged molecule falls into two, in the gas, which competes with atomic layer deposition. Routes of several steps, chains of radicals, reactions between molecules and those on surfaces weren't searched, and any of them can be far faster. The molecule is a precursor, a co-reactant or a possible by-product of a cycle that deposits a conductor, and may never have been made. Formulas show which atoms are joined, and no multiple bonds.", "method": {"program": "The DFT code, in Gaussian basis sets, with all electrons and scalar relativity (X2C), but for the values that are marked as in plane waves.", "search": "The learned potential OrbMol-v2 searched each species' shapes, conformers and spins. It also ranked the breaking of every bond outside a ring, and the usual eliminations, in which an atom or group moves through a ring of up to six to another that then leaves. It sought the saddles of up to six with low products. DFT followed the loss of each ligand from a metal, and what the potential found likeliest of the rest. Retro-ene steps, those that break two bonds of a ring, and most within one alkyl group weren't searched.", "structures": "The lowest few forms of each low spin, and the saddles, were relaxed in PBE0-D3(BJ), which also gave the harmonic vibrations. That used x2c-TZVPPall on C and H, and the energies' basis on other atoms.", "energies": "Single points on those structures, each with a search for lower electronic states, in x2c-TZVPPall (quadruple zeta from K on) with added diffuse functions, and with no counterpoise correction. Open shells are unrestricted, and so is a singlet where that lowers it. Each species has the spin that is lowest in ωB97M-V, which is the main method, and a saddle has the molecule's. ωB97M(2) is a double hybrid, which can fail badly for a partly filled d shell.", "CCSD(T)": "On restricted Hartree–Fock orbitals, in x2c-TZVPPall, plus MP2's change on going to x2c-QZVPPall with added diffuse functions. Hf to Hg instead have cc-pwCVTZ-PP and cc-pwCVQZ-PP, with core potentials. The valence is correlated, with any shells just under it. It isn't extrapolated to a complete basis.", "plane_waves": "Four functionals that are used on metals' surfaces are shown for comparison, and enter no rate. They are PAW single points on the same structures and spins, with 10 Å or more between periodic images, and cutoffs centred on 510 or 570 eV. RPBE has no dispersion, and optB88-vdW is close kin to rev-vdW-DF2, so their agreement shows little.", "thermal_terms": "An ideal gas of rigid rotors with unscaled harmonic vibrations, in one conformer. The entropy of modes under about 100 cm⁻¹ is damped by Grimme's formula. All the methods share these terms, and the spin–orbit shift.", "charges_and_bond_orders": "Intrinsic charges come from the DFT code's own form of intrinsic atomic orbitals, and bond orders are Wiberg–Mayer indices in similar orbitals.", "rates": "A channel with a saddle has transition-state theory's rate, with no tunnelling. One without is a rough ceiling, as no path was calculated: the equilibrium constant, times the rate at which its products would rejoin at every collision of hard spheres 5 Å across. That ceiling and kT/h cap every channel. A barrier to rejoining, a change of spin or the need to line up can make the real rate lower by powers of ten. Each is then slowed to 100 Pa of N2 by Lindemann and Hinshelwood's formula, with strong collisions and harmonic states. They're forward rates alone, and an error of 10 kJ/mol changes one 8-fold at 300 °C. The shared entropies' error can be tenfold too, and isn't in the spread."}, "check_against_measurements": "On 36 measured main-group bond enthalpies (nearly all to H, halogens or alkyls, and none of them to Ga or In), ωB97M-V is off by a mean of 10 kJ/mol (3.1%), and passes the marks that were set beforehand. Those had too few cases like this molecule's fastest channel to check it. Against 5 measured rates of silanes' and aluminium alkyls' eliminations at high pressure, the rates were off by a mean factor of 18.1 in ωB97M-V, 19.8 in PBE0-D3(BJ) and 86.0 in r²SCAN-D4. As free-energy barriers, in ωB97M-V, 8 differences between them of over 0.2 eV (0.68 on average) were 29% off, and 100% had the right sign. So ωB97M-V missed our pass mark (tenfold, with differences under 50% off and 85% right in sign). No transition metal's rate was checked, nor the slowing at low pressure.", "searched": {"starts_of_the_molecule": 24, "channels_ranked_by_the_learned_potential": 5, "saddles_sought": 0, "saddles_that_it_found": 0}, "doubts": ["A molecule with a ring or a multiple bond often falls apart fastest by a shift of hydrogen, a retro-ene step or its ring's opening, which the total lacks.", "Some of these results are doubtful; see the notes after them."], "channels": [{"reaction": "CH3CHCO → CH3CH + CO", "how": "a covalent bond breaks", "products_less_the_molecule": {"enthalpy_at_298_K_kJ_per_mol": {"ωB97M-V": 311.1, "PBE0-D3(BJ)": 328.7, "r²SCAN-D4": 313.9, "ωB97M(2)": 307.0, "CCSD(T)": 298.1}, "agreement": "They agree on its sign, and span 31 kJ/mol, or 10% of ωB97M-V's.", "the_same_in_plane_waves": {"rev-vdW-DF2": 338.3, "r²SCAN+rVV10": 314.4, "optB88-vdW": 328.9, "RPBE": 311.2}, "PBE0-D3(BJ)_entropy_at_298_K_and_1_bar_J_per_mol_K": 162}, "spin": "Reaching the products' lowest spins needs a change of spin, whose crossing wasn't calculated.", "ceiling_on_the_forward_rate_at_300_°C": {"log10_per_s_in_100_Pa_of_N2": {"ωB97M-V": -11.2, "PBE0-D3(BJ)": -12.6, "r²SCAN-D4": -11.4, "ωB97M(2)": -10.9, "CCSD(T)": -10.2}, "in_ωB97M-V": {"at_high_pressure": {"log10_per_s": -9.8, "Arrhenius_energy_kJ_per_mol": 310, "log10_of_the_prefactor_per_s": 18.4}, "log10_of_the_share_of_10_Pa_of_this_reactant_that_this_step_alone_would_split_at_equilibrium": -7.9}}}, {"reaction": "CH3CHCO → CH2CHCO + H", "how": "a covalent bond breaks", "products_less_the_molecule": {"enthalpy_at_298_K_kJ_per_mol": {"ωB97M-V": 374.0, "PBE0-D3(BJ)": 359.8, "r²SCAN-D4": 352.9, "ωB97M(2)": 378.1, "CCSD(T)": 377.4}, "agreement": "They agree on its sign, and span 25 kJ/mol, or 7% of ωB97M-V's.", "the_same_in_plane_waves": {"rev-vdW-DF2": 364.9, "r²SCAN+rVV10": 353.1, "optB88-vdW": 361.5, "RPBE": 345.0}, "PBE0-D3(BJ)_entropy_at_298_K_and_1_bar_J_per_mol_K": 115}, "ceiling_on_the_forward_rate_at_300_°C": {"log10_per_s_in_100_Pa_of_N2": {"ωB97M-V": -17.4, "PBE0-D3(BJ)": -16.1, "r²SCAN-D4": -15.5, "ωB97M(2)": -17.7, "CCSD(T)": -17.7}, "in_ωB97M-V": {"at_high_pressure": {"log10_per_s": -17.3, "Arrhenius_energy_kJ_per_mol": 377, "log10_of_the_prefactor_per_s": 17.0}, "log10_of_the_share_of_10_Pa_of_this_reactant_that_this_step_alone_would_split_at_equilibrium": -11.9}}}], "these_channels_together": {"conditions": "10 Pa of the vapour in 100 Pa of N2. In ωB97M-V at 300 °C the fastest is CH3CHCO → CH3CH + CO, which has only a ceiling. It's for single molecules, with no oligomer counted.", "fastest_of_them_at_300_°C": "the same in every method", "log10_of_the_ceiling_on_the_forward_rate_per_s": {"100 °C": {"ωB97M-V": -25.7, "PBE0-D3(BJ)": -28.0, "r²SCAN-D4": -26.1, "ωB97M(2)": -25.2, "CCSD(T)": -24.1}, "200 °C": {"ωB97M-V": -16.9, "PBE0-D3(BJ)": -18.6, "r²SCAN-D4": -17.1, "ωB97M(2)": -16.5, "CCSD(T)": -15.6}, "300 °C": {"ωB97M-V": -11.2, "PBE0-D3(BJ)": -12.6, "r²SCAN-D4": -11.4, "ωB97M(2)": -10.9, "CCSD(T)": -10.2}, "400 °C": {"ωB97M-V": -7.3, "PBE0-D3(BJ)": -8.4, "r²SCAN-D4": -7.5, "ωB97M(2)": -7.1, "CCSD(T)": -6.5}}, "spread_across_methods_in_powers_of_ten": {"100 °C": 3.9, "200 °C": 2.9, "300 °C": 2.3, "400 °C": 1.9}, "°C_at_which_the_ceiling_on_the_forward_rate_reaches_0.01_per_s": {"ωB97M-V": 625, "PBE0-D3(BJ)": 670, "r²SCAN-D4": 630, "ωB97M(2)": 615, "CCSD(T)": 595}, "°C_at_which_CH3CHCO → CH3CH + CO_alone_would_split_1%_of_10_Pa_of_its_reactant_at_equilibrium": {"ωB97M-V": 710, "PBE0-D3(BJ)": 765, "r²SCAN-D4": 715, "ωB97M(2)": 695, "CCSD(T)": 665}}, "species": [{"species": "CH3CHCO", "spin_in_ωB97M-V": "singlet", "in_PBE0-D3(BJ)": {"bond_lengths_Å": {"C–H": [1.08, 1.09], "C–C": [1.31, 1.5], "C–O": [1.16]}, "dipole_moment_D": 1.89, "highest_filled_level_eV": -6.61, "orbital_gap_eV": 5.72, "zero_point_energy_kJ_per_mol": 160.6, "entropy_at_298_K_J_per_mol_K": 285, "atoms_Å": "C 0.000 0.000 0.000; H -0.835 -0.191 -0.673; H -0.395 0.503 0.885; H 0.400 -0.967 0.315; C 1.058 0.831 -0.667; H 1.960 1.114 -0.139; C 0.968 1.260 -1.898; O 0.885 1.640 -2.992"}}, {"species": "CH3CH", "spin_in_ωB97M-V": "triplet", "other_low_spins'_electronic_energies_over_it_kJ_per_mol": {"broken-symmetry singlet": {"ωB97M-V": 13.5, "PBE0-D3(BJ)": 20.8, "r²SCAN-D4": 22.5, "ωB97M(2)": 21.0}}, "in_PBE0-D3(BJ)": {"bond_lengths_Å": {"C–H": [1.08, 1.09, 1.1], "C–C": [1.46]}, "atoms_Å": "C 0.000 0.000 0.000; H 0.051 0.622 0.882; C -0.511 0.185 -1.352; H -0.357 -0.715 -1.954; H -1.589 0.398 -1.362; H -0.009 1.011 -1.874"}}, {"species": "CO", "spin_in_ωB97M-V": "singlet", "in_PBE0-D3(BJ)": {"bond_lengths_Å": {"C–O": [1.12]}, "atoms_Å": "C 0.000 0.000 0.000; O -1.112 0.001 -0.160"}}, {"species": "CH2CHCO", "spin_in_ωB97M-V": "doublet", "in_PBE0-D3(BJ)": {"bond_lengths_Å": {"C–H": [1.08, 1.09], "C–C": [1.33, 1.4], "C–O": [1.16]}, "atoms_Å": "C 0.000 0.000 0.000; H 0.009 -0.226 1.054; H 0.341 0.969 -0.331; C -0.454 -0.970 -0.908; H -0.795 -1.942 -0.563; C -0.521 -0.832 -2.233; O -0.584 -0.725 -3.385"}}, {"species": "H", "spin_in_ωB97M-V": "doublet"}], "relaxed_again_in_plane_waves": {"method": "From the same search, relaxed in rev-vdW-DF2 with the spin held, and with vibrations by finite differences. Its entropy is harmonic, at 1 bar, with softer modes raised to 50 cm⁻¹.", "species": [{"species": "CH3CHCO", "in_rev-vdW-DF2": {"spin": "singlet", "entropy_at_298_K_J_per_mol_K": 288, "wavenumbers_cm⁻¹_(imaginary_as_negative)": "137 199 490 509 629 883 1020 1047 1119 1363 1372 1434 1461 2146 2939 2986 3029 3090"}}]}, "notes_on_the_results": {"doubts": ["The fastest channel, CH3CHCO → CH3CH + CO, needs a change of spin, so its real rate may be lower by many powers of ten."]}, "run_times": ["search over shapes, conformers and spins, with the learned potential OrbMol-v2, 4 runs (2 to 8 atoms): 9 to 29 s each on 4 vCPUs (AMD EPYC, Intel Xeon).", "rev-vdW-DF2 relaxations and vibrations in plane waves, in the DFT code (8 atoms): 1,006 s on 8 vCPUs (Intel Xeon).", "single points in four functionals in plane waves, in the DFT code, 6 runs (1 to 8 atoms): 57 to 162 s each on 8 vCPUs (AMD EPYC, Intel Xeon).", "PBE0-D3(BJ) relaxations and vibrations, in the DFT code, 5 runs (1 to 8 atoms): 3 to 169 s each on 4 vCPUs (AMD EPYC, Intel Xeon).", "single points in four functionals, with PBE0's charges and bond orders, in the DFT code, 6 runs (1 to 8 atoms): 4 to 69 s each on 4 vCPUs (AMD EPYC, Intel Xeon).", "survey of the ways to fall apart, with the learned potential OrbMol-v2 (8 atoms): 21 s on 4 vCPUs (Intel Xeon).", "CCSD(T) in a triple-zeta basis, and MP2 in a quadruple-zeta one, in the DFT code, 2 runs (7 to 8 atoms): 29 to 58 s each on 8 vCPUs (AMD EPYC, Intel Xeon).", "CCSD(T) in a triple-zeta basis, and MP2 in a quadruple-zeta one, in the DFT code, 3 runs (1 to 6 atoms): 2 to 21 s each on 4 vCPUs (AMD EPYC, Intel Xeon)."]}